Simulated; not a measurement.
{"formula": "CoRh3As4", "space_group": "Pm", "property": "electric field gradients and quadrupole couplings", "method": {"name": "r²SCAN", "program": "dft", "known_error": "In our tests on 74 crystals, none a known magnet or with a U, 83 quadrupole couplings lay typically 10% from the measured ones, but small ones can be far off, and in four salts with nearly degenerate d orbitals Fe's Mössbauer splittings were mostly 1.6 to 3 times too large."}, "notes": ["The gradients are for atoms at rest. Vzz is the tensor's principal value of largest size. A coupling is the size of eQVzz/h, for the isotope's tabulated quadrupole moment Q (Stone, IAEA, INDC(NDS)-0833, 2021). A site's number counts its element's sites in the structure's order.", "The gradients are those of the magnetic state, whose order, uneven filling of the orbitals or slight distortion can give a site a gradient or an asymmetry that the structure's symmetry forbids. Where it makes a site's atoms differ, the largest is given. An NQR line leaves out the hyperfine field of that order, which would split it.", "The remaining notes are on the crystal's structure and ground state.", "r²SCAN puts the magnetic metals Cr, Fe and Co too low in energy beside many of their compounds, so one that has been made can seem unstable, most of all where that element is among its competing phases.", "r²SCAN can give a metal moments that are too large, or that the real one lacks, and can choose the wrong order."], "caution": "Some of these results are doubtful; see the notes after them.", "structure": {"cell": {"a": 5.527, "b": 3.605, "c": 6.08, "beta": 89.93}, "sites": [["Co", "1a", 0, 0, 0], ["Rh", "1a", 0.5002, 0, 0.0898], ["Rh", "1b", 0.001, 0.5, 0.5998], ["Rh", "1b", 0.4989, 0.5, 0.4911], ["As", "1a", 0.2972, 0, 0.7152], ["As", "1a", 0.8098, 0, 0.3744], ["As", "1b", 0.1892, 0.5, 0.2006], ["As", "1b", 0.7094, 0.5, 0.8862]], "relaxed_in": "r²SCAN", "starting_structure": "a calculated one from the Open Quantum Materials Database"}, "values": {"sites": {"Co": {"Vzz_1e21_V_per_m2": 2.33, "asymmetry": 0.63, "isotope": "59Co", "quadrupole_coupling_size_MHz": 23.7, "highest_NQR_line_MHz": 4.86}, "Rh1": {"Vzz_1e21_V_per_m2": 1.36, "asymmetry": 0.8}, "Rh2": {"Vzz_1e21_V_per_m2": -0.84, "asymmetry": 0.57}, "Rh3": {"Vzz_1e21_V_per_m2": 0.92, "asymmetry": 0.78}, "As1": {"Vzz_1e21_V_per_m2": -7.01, "asymmetry": 0.99, "isotope": "75As", "quadrupole_coupling_size_MHz": 52.7, "highest_NQR_line_MHz": 30.4}, "As2": {"Vzz_1e21_V_per_m2": -7.35, "asymmetry": 0.74, "Vzz_axis": "towards a neighbouring Rh", "isotope": "75As", "quadrupole_coupling_size_MHz": 55.2, "highest_NQR_line_MHz": 30.0}, "As3": {"Vzz_1e21_V_per_m2": 13.3, "asymmetry": 0.55, "Vzz_axis": "at 84° to its shortest bond (to Co)", "isotope": "75As", "quadrupole_coupling_size_MHz": 99.7, "highest_NQR_line_MHz": 52.4}, "As4": {"Vzz_1e21_V_per_m2": 13.1, "asymmetry": 0.56, "Vzz_axis": "at 89° to its shortest bond (to Rh)", "isotope": "75As", "quadrupole_coupling_size_MHz": 98.7, "highest_NQR_line_MHz": 51.8}}}, "ground_state": {"method": "r²SCAN", "program": "dft", "energy_above_hull_meV_per_atom": 57, "magnetic_order": "ferromagnetic"}, "notes_on_the_results": {"notes": ["By Löwdin's projections, As2's p orbital along the axis of Vzz holds 1.19 electrons, and the two across it 1.11 each on average; As3's p orbital along the axis of Vzz holds 1.05 electrons, and the two across it 1.21 each on average; As4's p orbital along the axis of Vzz holds 1.07 electrons, and the two across it 1.19 each on average. These counts move charge from anions to cations, so they compare only between sites with like neighbours, and to about 0.03 electron. In our tests an imbalance of under 0.2 electron followed the gradient poorly.", "At Co, Rh1, Rh2 and Rh3, a coarser mesh of k-points may change the gradient by up to a quarter, or by 0.04 × 10²¹ V/m² where it is small.", "Where the asymmetry is near 1, Vzz's sign and axis say little."]}, "run_times": {"this_property": ["r²SCAN single point with electric field gradients, 2 runs (8 atoms, spin-polarised): 4.2 min (1,568 k-points) and 9.3 min (3,300 k-points) on 16 vCPUs (AMD EPYC).", "r²SCAN single point (8 atoms, 768 k-points, spin-polarised): 2.1 min on 16 vCPUs (AMD EPYC).", "Together these used 4.2 vCPU-hours."]}}